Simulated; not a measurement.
{"formula": "Zr5Ge3", "space_group": "P6_3/mcm", "property": "relaxed structure and ground state", "method": {"name": "vdW-DF-cx", "program": "VASP 6.6.1", "in_general": "The crystal is relaxed with density functional theory in VASP, a plane-wave PAW code, using vdW-DF-cx, a nonlocal van der Waals functional, with spin. DFT starts from a learned potential's guess (PET-MAD or PET-OMat) where that lies near the starting structure, and from the starting structure too where the guess goes far. A few collinear magnetic orders are tried wherever a moment survives, and the relaxation keeps the starting symmetry unless such an order lowers it. All this is at 0 K, for perfectly ordered crystals, without zero-point energy, spin–orbit coupling or a Hubbard U. VASP gives the energies, forces and stresses, and our own optimiser moves the atoms and the cell, with the stress corrected for the finite cutoff."}, "structure": {"cell": {"a": 8.025, "c": 5.56}, "sites": [["Zr", "4d", "1/3", "2/3", 0], ["Zr", "6g", 0.2526, 0, 0.25], ["Ge", "6g", 0.6112, 0, 0.25]], "relaxed_in": "vdW-DF-cx", "starting_structure": "a calculated one from the Materials Project", "before_relaxation": {"space_group": "P6_3/mcm", "cell": {"a": 8.077, "c": 5.62}, "sites": [["Zr", "4d", "1/3", "2/3", 0], ["Zr", "6g", 0.2541, 0, 0.25], ["Ge", "6g", 0.6119, 0, 0.25]]}}, "values": {"volume_Å3_per_atom": 19.38, "density_g_per_cm3": 7.22, "formation_energy_eV_per_atom": -0.873, "band_gap_eV": 0.0, "magnetic_order": "none"}, "notes_on_the_results": {"notes": ["Relaxed Zr₅Ge₃: space group P6_3/mcm, 16 atoms in the primitive cell, 19.38 Å³ per atom, 7.22 g/cm³", "Neighbours: Zr1 has 8 Zr (2 at 2.78 and 6 at 3.35 Å) and 6 Ge at 2.85 Å. Zr2 has 5 Ge (2 at 2.74, 1 at 2.88 and 2 at 2.99 Å) and 10 Zr (4 at 3.35, 4 at 3.44 and 2 at 3.51 Å). Ge has 9 Zr at 2.74 to 2.99 Å. The shortest Ge–Ge distance is 3.30 Å.", "Formation energy: −0.873 eV per atom, from hcp Zr (space group P6_3/mmc) and Ge (space group Fd-3m).", "Magnetism: no moments. No lower state came from starting with parallel spins.", "Band gap (vdW-DF-cx): none, so it is a metal. The density of states at the Fermi level, averaged over about 0.1 eV, is 0.46 per eV per atom."]}, "run_times": {"this_calculation": ["VASP, vdW-DF-cx single point, 4 runs (16 atoms): from 68 s (96 k-points, light settings) to 6.5 min (36 k-points, spin-polarised, light settings) on 32 vCPUs, summing to 12 min.", "The learned potential PET-OMat, finite-difference Hessian to precondition DFT's relaxation, 2 runs (16 atoms): 10 to 11 s each on 4 vCPUs (AMD EPYC).", "VASP, vdW-DF-cx relaxation, 2 runs (16 atoms): 5.6 min (96 k-points, 4 steps) and 6.2 min (175 k-points, 3 steps) on 32 vCPUs (AMD EPYC).", "VASP, vdW-DF-cx single point with band energies (16 atoms, 175 k-points, bands at 68 k-points): 5.2 min on 32 vCPUs (AMD EPYC).", "Together these used 16 vCPU-hours."]}}